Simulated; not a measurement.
{"formula": "Fe2B7", "space_group": "Pbam", "property": "band gap", "method": {"name": "HSE06, without phonons or spin–orbit coupling", "program": "dft", "known_error": "In our tests HSE06 closed several narrow gaps, of up to 0.3 eV, and an optical one of 0.75 eV. A zero can also be false where the real crystal has a lower symmetry."}, "notes": ["The remaining notes are on the crystal's structure and ground state.", "The measured crystal that matches it was made under high pressure, and may be only metastable at normal pressure.", "r²SCAN puts the magnetic metals Cr, Fe and Co too low in energy beside many of their compounds, so one that has been made can seem unstable, most of all where that element is among its competing phases.", "r²SCAN can give a metal moments that are too large, or that the real one lacks, and can choose the wrong order."], "caution": "Some of these results are doubtful; see the notes after them.", "structure": {"cell": {"a": 10.579, "b": 16.984, "c": 2.867}, "sites": [["Fe", "4g", 0.0319, 0.2216, 0], ["Fe", "4g", 0.11, 0.9667, 0], ["Fe", "4h", 0.1784, 0.6215, 0.5], ["Fe", "4h", 0.2336, 0.3843, 0.5], ["B", "4g", 0.0573, 0.5537, 0], ["B", "4g", 0.1004, 0.4451, 0], ["B", "4g", 0.1383, 0.838, 0], ["B", "4g", 0.1444, 0.7195, 0], ["B", "4g", 0.2078, 0.1792, 0], ["B", "4g", 0.2124, 0.2884, 0], ["B", "4g", 0.2116, 0.5222, 0], ["B", "4h", 0.0254, 0.3992, 0.5], ["B", "4h", 0.0375, 0.0478, 0.5], ["B", "4h", 0.0445, 0.7008, 0.5], ["B", "4h", 0.0534, 0.8685, 0.5], ["B", "4h", 0.1082, 0.302, 0.5], ["B", "4h", 0.124, 0.1403, 0.5], ["B", "4h", 0.194, 0.0367, 0.5]], "relaxed_in": "r²SCAN", "starting_structure": "a measured one from the Crystallography Open Database"}, "values": {"band_gap_eV": 0.0}, "ground_state": {"method": "r²SCAN", "program": "dft", "energy_above_hull_meV_per_atom": 15, "band_gap_eV": 0.0, "magnetic_order": "antiferromagnetic", "kind_of_order_is_decided_in_this_method": false}, "notes_on_the_results": {"notes": ["The moments change markedly in HSE06: one on Fe is 2.08 μB, against 1.25 μB in r²SCAN.", "The remaining notes are on the crystal's structure and ground state.", "The magnetic order is undecided, since the lowest states are too close to rank with confidence.", "Against the structure on which the magnetic orders were first compared, the lowest one's relaxation shifts atoms by up to 0.10 Å."]}, "run_times": {"this_property": ["HSE06 single point with band energies (72 atoms, 24 k-points, bands at 9 k-points, spin-polarised): 30 min on 32 vCPUs (AMD EPYC).", "HSE06 single point (72 atoms, 24 k-points, spin-polarised): 13 min on 32 vCPUs (AMD EPYC).", "Together these used 23 vCPU-hours."]}}